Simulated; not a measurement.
{"formula": "Na3MoO4Cl", "space_group": "P4/nmm", "property": "relaxed structure and ground state", "method": {"name": "BEEF-vdW", "program": "VASP 6.6.1", "in_general": "The crystal is relaxed with density functional theory in VASP, a plane-wave PAW code, using BEEF-vdW, a nonlocal van der Waals functional that was trained on molecules, solids and surfaces, with spin. DFT starts from a learned potential's guess (PET-MAD or PET-OMat) where that lies near the starting structure, and from the starting structure too where the guess goes far. A few collinear magnetic orders are tried wherever a moment survives, and the relaxation keeps the starting symmetry unless such an order lowers it. All this is at 0 K, for perfectly ordered crystals, without zero-point energy, spin–orbit coupling or a Hubbard U. VASP gives the energies, forces and stresses, and our own optimiser moves the atoms and the cell, with the stress corrected for the finite cutoff."}, "structure": {"origin_choice": 2, "cell": {"a": 7.608, "c": 5.417}, "sites": [["Na", "2c", 0.25, 0.25, 0.3631], ["Na", "4d", 0, 0, 0], ["Mo", "2b", 0.75, 0.25, 0.5], ["O", "8i", 0.25, 0.5624, 0.3023], ["Cl", "2c", 0.25, 0.25, 0.8473]], "relaxed_in": "BEEF-vdW", "starting_structure": "a measured one from the Crystallography Open Database", "before_relaxation": {"space_group": "P4/nmm", "origin_choice": 2, "cell": {"a": 7.494, "c": 5.341}, "sites": [["Na", "2c", 0.25, 0.25, 0.3642], ["Na", "4d", 0, 0, 0], ["Mo", "2b", 0.75, 0.25, 0.5], ["O", "8i", 0.25, 0.5616, 0.3025], ["Cl", "2c", 0.25, 0.25, 0.8478]]}}, "values": {"volume_Å3_per_atom": 17.42, "density_g_per_cm3": 2.8, "formation_energy_eV_per_atom": -2.111, "band_gap_eV": 4.28, "least_direct_gap_eV": 4.3, "magnetic_order": "none"}, "measured": ["Measured at an unlisted temperature: a = 7.494 Å and c = 5.341 Å (Han et al., Journal of Solid State Chemistry, 2016; COD 1561543). The relaxed volume is 4.5% larger. In the measured cell, the relaxed fractional coordinates put every atom within 0.01 Å of its measured place."], "notes_on_the_results": {"notes": ["Relaxed Na₃MoO₄Cl: space group P4/nmm, 18 atoms in the primitive cell, 17.42 Å³ per atom, 2.80 g/cm³", "Neighbours: Na1 has 4 O at 2.40 Å and 2 Cl at 2.62 and 2.79 Å [NaO₄Cl₂ octahedron, angles 82 to 98°]. Na2 has 4 O at 2.55 Å and 2 Cl at 2.81 Å [NaO₄Cl₂ octahedron, angles 79 to 101°]. Mo has 4 O at 1.78 Å [MoO₄ tetrahedron]. O has 1 Mo at 1.78 Å and 3 Na (1 at 2.40 and 2 at 2.55 Å). Cl has 6 Na (1 at 2.62, 1 at 2.79 and 4 at 2.81 Å). The shortest Na–Na distance is 3.33 Å and Na–Mo 3.82 Å.", "Formation energy: −2.111 eV per atom, from bcc Na (space group Im-3m), bcc Mo (space group Im-3m), O₂ molecules and Cl₂ molecules.", "Magnetism: no moments survive from a start with parallel spins.", "Band gap (BEEF-vdW): 4.28 eV, indirect, from A to Γ. The least direct gap is 4.30 eV, at Γ."]}, "run_times": {"this_calculation": ["VASP, BEEF-vdW single point, 2 runs (18 atoms): 51 s (16 k-points, spin-polarised, light settings) and 87 s (72 k-points) on 32 vCPUs.", "The learned potential PET-OMat, finite-difference Hessian to precondition DFT's relaxation (18 atoms): 9 s on 4 vCPUs (AMD EPYC).", "VASP, BEEF-vdW relaxation (18 atoms, 16 k-points, 4 steps): 1.9 min on 32 vCPUs (AMD EPYC).", "VASP, BEEF-vdW single point with band energies (18 atoms, 45 k-points, bands at 62 k-points): 2.5 min on 32 vCPUs (AMD EPYC).", "Together these used 3.6 vCPU-hours."]}}